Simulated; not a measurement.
{"formula": "NbV5Ga2", "space_group": "Pbam", "property": "a calculation that gave no result", "of": {"calculation": "magnetocrystalline anisotropy", "settings": {"functional": "r2SCAN", "self-consistent": false}}, "method": {"name": "magnetocrystalline anisotropy, for the crystal as relaxed in r²SCAN", "program": "dft"}, "caution": "The crystal's structure or ground state is in some doubt; see the notes after the results.", "structure": {"cell": {"a": 5.241, "b": 10.369, "c": 4.147}, "sites": [["Nb", "2a", 0, 0, 0], ["V", "2c", 0, 0.5, 0], ["V", "4g", 0.0862, 0.2585, 0], ["V", "4h", 0.1983, 0.8685, 0.5], ["Ga", "4h", 0.2009, 0.6214, 0.5]], "relaxed_in": "r²SCAN", "starting_structure": "a calculated one from the Alexandria database"}, "ground_state": {"method": "r²SCAN", "program": "dft", "energy_above_hull_meV_per_atom": 87, "magnetic_order": "ferromagnetic", "kind_of_order_is_decided_in_this_method": false}, "notes_on_the_results": {"notes": ["The anisotropy is not settled, since the spins' response to spin–orbit coupling comes out unstable. An unstable response may be the method's fault, or the calculated collinear order may be no minimum.", "The remaining notes are on the crystal's structure and ground state.", "The magnetic order is undecided, since the lowest states are too close to rank with confidence. DFT often gives a metal weak moments that the real one lacks, so this one's may not be real."]}, "run_times": {"this_calculation": ["r²SCAN single point with force-theorem magnetic anisotropy, stopped by an error, 3 runs (16 atoms, 216 k-points, spin-polarised): 2.6 to 5.9 min each on 16 vCPUs (Intel Xeon), summing to 11 min."]}}